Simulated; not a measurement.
{"formula": "Ba12Rh5Ag", "space_group": "C2/m", "property": "relaxed structure and formation energy", "method": {"name": "r²SCAN+rVV10", "program": "dft", "known_error": "On layered crystals in our tests, it missed measured formation enthalpies by 0.08 eV per atom and volumes by 1.9% on average. Its competing phases and elements may have used any of our builds. Put on one zero, their energies agreed within 0.13 meV per atom in nine of ten, but about one magnetic run in fifty ended in another state."}, "notes": ["A learned potential took the relaxation's first steps, and DFT finished it. No distortion of lower symmetry was looked for, except any that an order of spins or orbitals brings, so the crystal may be unstable against one.", "The hull is built from a list of measured and predicted phases of these elements, in the same method. Most of those were relaxed by a learned potential and then loosely by DFT, which in a few left the potential's cell as it was.", "In our tests the cohesive energies of 22 transition metals missed by 0.4 eV per atom on average, and a compound carries its elements' errors in proportion.", "The states at the Fermi level are averaged over about 0.1 eV.", "A label such as Ba1 counts that element's sites, in the structure's order.", "The formation energy is relative to bcc Ba, fcc Rh and fcc Ag.", "Our list of phases has no other structure of this formula, so none was compared."], "structure": {"cell": {"a": 7.828, "b": 13.542, "c": 14.707, "beta": 100.41}, "sites": [["Ba", "4i", 0.1013, 0, 0.3827], ["Ba", "4i", 0.2983, 0, 0.8904], ["Ba", "8j", 0.14, 0.3203, 0.3828], ["Ba", "8j", 0.2047, 0.1656, 0.1088], ["Rh", "2a", 0, 0, 0], ["Rh", "4g", 0, 0.3346, 0], ["Rh", "4h", 0, 0.1665, 0.5], ["Ag", "2d", 0, 0.5, 0.5]], "relaxed_in": "r²SCAN+rVV10", "before_relaxation": {"source": "a calculated one from the Alexandria database", "space_group": "C2/m", "cell": {"a": 7.961, "b": 13.825, "c": 14.895, "beta": 99.5}, "sites": [["Ba", "4i", 0.1056, 0, 0.3824], ["Ba", "4i", 0.3007, 0, 0.8895], ["Ba", "8j", 0.1425, 0.321, 0.3825], ["Ba", "8j", 0.2011, 0.166, 0.1097], ["Rh", "2a", 0, 0, 0], ["Rh", "4g", 0, 0.3339, 0], ["Rh", "4h", 0, 0.1666, 0.5], ["Ag", "2d", 0, 0.5, 0.5]]}}, "values": {"formation_energy_eV_per_atom": -0.159, "energy_above_hull_meV_per_atom": 40, "cohesive_energy_eV_per_atom": 3.44, "band_gap_eV": 0.0, "states_at_fermi_level_per_eV_per_atom": 0.72, "unenhanced_sommerfeld_coefficient_mJ_per_K2_per_mol_of_atoms": 1.7, "density_g_per_cm3": 4.92, "volume_Å3_per_atom": 42.59, "magnetic_order": "none", "dimensions_of_bonding": 2, "is_polar": false, "nearest_neighbours_Å": {"Ba–Rh": 3.03, "Ba–Ag": 3.28}, "neighbours": {"Ba1 and Ba3": "2 Rh at 3.03 Å and 1 Ag at 3.28 Å", "Ba2 and Ba4": "3 Rh at 3.03 to 3.07 Å", "Rh1, Rh2 and Rh3": "6 Ba at 3.03 to 3.07 Å [octahedron, angles 84 to 96°]", "Ag": "6 Ba at 3.28 Å [octahedron, angles 84 to 96°]"}, "lowest_mixture_of_other_formulas": [{"formula": "Ba3Rh", "space_group": "C2/m", "share_of_atoms": 0.476, "formation_energy_eV_per_atom": -0.191, "structure_is_by_analogy": true}, {"formula": "Ba5Rh2Ag", "space_group": "I4/mcm", "share_of_atoms": 0.444, "formation_energy_eV_per_atom": -0.21, "structure_is_from": "Alexandria"}, {"formula": "Ba2Rh3", "space_group": "Cmce", "share_of_atoms": 0.079, "formation_energy_eV_per_atom": -0.186, "structure_is_from": "OQMD"}], "energy_above_that_mixture_meV_per_atom": 40}, "notes_on_the_results": {"notes": ["The strongest bonds, judged by their lengths, form layers, and the shortest contact between those is Ba–Ba at 4.62 Å.", "The relaxed crystal is itself among the listed phases, one from Alexandria.", "No lower state came from starting with parallel spins."]}, "run_times": {"relaxation_and_ground_state": ["The learned potential PET-MAD, first guess at the structure, which DFT may not use (18 atoms): 15 s on 4 vCPUs (Intel Xeon).", "r²SCAN+rVV10 single point (18 atoms, 12 k-points, spin-polarised): 2.1 min on 4 vCPUs (Intel Xeon Platinum 8259CL).", "r²SCAN+rVV10 relaxation (18 atoms, 60 k-points, 6 steps): 34 s on 16 vCPUs (AMD EPYC).", "r²SCAN+rVV10 relaxation (18 atoms, 135 k-points, 2 steps): 4 s on one H100 GPU.", "r²SCAN+rVV10 single point, 3 runs (18 atoms, 60 k-points, light settings): from 18 s to 83 s (spin-polarised) on 16 vCPUs (Intel Xeon), summing to 2.2 min.", "r²SCAN+rVV10 single point with band energies (18 atoms, 60 k-points, bands at 119 k-points): 28 s on 16 vCPUs (AMD EPYC).", "Together these used 61 vCPU-minutes and 4 s of an H100."]}}